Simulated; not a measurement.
{"formula": "Ba3ZnSb2O9", "space_group": "P6_3/mmc", "property": "the electronic and static permittivities, Born charges and optical vibrations at Γ", "method": {"name": "the dielectric response, starting from the crystal as relaxed in LDA", "program": "our DFT code", "run_in": "LDA", "as_run": ["Our DFT code calculated the response to a field and the vibrations at Γ by perturbation theory in LDA, for the relaxed crystal."], "by_quantity": ["birefringence: LDA, of the electrons alone, at long wavelengths; in size", "refractive index: LDA, of the electrons alone, at long wavelengths"], "in_general": "Perturbation theory gives the electronic permittivity and, except in most magnets, the Born charges. Where it can't take the ground state's functional, another stands in. Harmonic vibrations give the ions' part. Against measurements, r²SCAN's electronic permittivity was typically 5% off (HSE06's 2%), at worst 31% high or 66% low, and the top frequency 3%. Across 120 crystals, r²SCAN's static permittivity was typically 4% off below 20, and 21% above. Our DFT code gives the electrons' response and force constants. A repeat uses VASP. Our own scripts take slopes where runs give only forces or Berry phases, impose symmetry and sum rules, find the modes, and apply Gonze and Lee's formulas."}, "notes": ["Our DFT code calculated the response to a field and the vibrations at Γ by perturbation theory in LDA, for the relaxed crystal."], "caution": "Some of these results are doubtful; see the notes after them.", "structure": {"cell": {"a": 5.767, "c": 14.301}, "sites": [["Ba", "2b", 0, 0, 0.25], ["Ba", "4f", "1/3", "2/3", 0.0882], ["Zn", "2a", 0, 0, 0], ["Sb", "4f", "1/3", "2/3", 0.6511], ["O", "6h", 0.5157, 0.0314, 0.25], ["O", "12k", 0.1673, 0.3346, 0.5833]], "relaxed_in": "LDA", "starting_structure": "a measured one from the Crystallography Open Database"}, "values": {"electronic_permittivity": 4.41, "static_permittivity": 21.6, "refractive_index": 2.1, "birefringence": 0.034, "lowest_optical_vibration_at_Γ_in_cm⁻¹": -25, "highest_vibration_at_Γ_without_the_longitudinal_shift_in_cm⁻¹": 761, "highest_vibration_at_Γ_with_the_longitudinal_shift_in_cm⁻¹": 761}, "notes_on_the_results": {"notes": ["Electronic permittivity ε∞, with the ions held: 4.36 in the plane of a and b and 4.50 along c, with a mean of 4.41. Well below the gap and above the vibrations, the mean gives a refractive index of 2.100, and the birefringence is 0.034, with the higher index for a field along c.", "Born charges in e, as means over directions: Ba1 +2.77, Ba2 +2.86, Zn +2.79, Sb +4.15 (principal values +3.82, +3.82 and +4.80), O1 −2.16 (principal values −2.62, −2.07 and −1.79), O2 −2.18 (principal values −2.80, −1.88 and −1.87).", "Static permittivity, with the ions free and the cell held: 19.8 in the plane of a and b and 25.2 along c, with a mean of 21.6. Of the 17.2 that the ions add to the mean, 4.89 comes from the vibration at 121 cm⁻¹ (kinetic energy 54% Ba, 22% O and 18% Sb), 4.02 from that at 94 cm⁻¹ (53% Ba, 25% Sb and 20% O) and 1.41 from that at 105 cm⁻¹ (93% Ba). No mean frequency of the polar vibrations is given, since the lowest vibration came out imaginary.", "Optical vibrations at Γ, without the longitudinal shift, run from 25i to 761 cm⁻¹, and number 87. Other imaginary ones lie at 10i cm⁻¹. The lowest one's kinetic energy is 70% O, 19% Sb and 11% Ba, and the highest one's 94% O. With the field that a long polar wave brings, the polar vibrations reach 734 cm⁻¹ at most, so the highest frequency is still the 761 of one that isn't polar.", "The lowest frequency is too near zero to tell whether the crystal would distort, since for such a vibration a real one under 27 cm⁻¹ can't be told from an imaginary one.", "By site, the lowest vibration's kinetic energy is 65% O2, 19% Sb and 11% Ba2."], "on_the_method": {"caveats": ["No mean frequency of the polar vibrations is given, since the lowest vibration came out imaginary.", "Other imaginary ones lie at 10i cm⁻¹.", "The lowest frequency is too near zero to tell whether the crystal would distort, since for such a vibration a real one under 27 cm⁻¹ can't be told from an imaginary one."]}}, "run_times": {"this_calculation": ["Our DFT code, LDA DFPT Γ-point phonons, permittivity and Born charges with their ground state (30 atoms, 50 k-points, 50-point k-mesh for the density and further k-points of its own for the field's response): 1.8 min on 16 vCPUs (AMD EPYC)."]}}